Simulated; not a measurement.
{"formula": "PbSe", "space_group": "Pm-3m", "property": "Bader charges", "method": {"name": "r²SCAN+rVV10, with Bader's analysis of the density", "program": "our DFT code", "known_error": "In our tests on over 100 crystals, our DFT code's and VASP's mean charges of an element differed by 0.01 e in the median, and by about 0.3 e at most, in perchlorates, where our DFT code's match a calculation with all the electrons."}, "notes": ["A Bader charge is not an oxidation state: in a salt it's usually smaller, and in an alloy it also counts how the atoms share the space.", "Our own script averages the atoms' charges, and gives any maximum of the density on a bond between two like atoms of a non-metal or metalloid to those atoms.", "Electrons between the atoms, as in an electride, count as an atom's unless the density has a maximum there.", "The values leave out spin–orbit coupling."], "structure": {"cell": {"a": 3.739}, "sites": [["Pb", "1a", 0, 0, 0], ["Se", "1b", 0.5, 0.5, 0.5]], "relaxed_in": "r²SCAN+rVV10", "starting_structure": "a calculated one from the Materials Project"}, "values": {"mean_charges_e": {"Pb": 0.92, "Se": -0.92}, "mean_basin_volumes_Å3": {"Pb": 24.0, "Se": 28.3}}, "ground_state": {"method": "r²SCAN+rVV10", "program": "our DFT code", "energy_above_hull_meV_per_atom": 238, "magnetic_order": "none"}, "notes_on_the_results": {"notes": ["The remaining notes are on the crystal's structure and ground state.", "The crystal lies 238 meV per atom above another structure of this formula, a measured one (COD 9011360) in space group Fm-3m.", "Spin–orbit coupling takes the ground state's density of states at the Fermi level from 0.31 to 0.41 per eV per atom."]}, "run_times": {"this_property": ["Our DFT code, r²SCAN+rVV10 single point with Bader charges (2 atoms, 4,394 k-points): 5 s on 4 vCPUs (AMD EPYC)."]}}